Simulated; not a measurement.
{"formula": "K2ThSi3O9", "space_group": "P6_3/m", "property": "relaxed structure and formation energy", "method": {"name": "r²SCAN", "program": "our DFT code", "known_error": "On oxides and halides in our tests, it missed measured formation enthalpies by 0.07 eV per atom and volumes by 1% on average. Its competing phases and elements may have used any of our builds. Put on one zero, their energies agreed within 0.13 meV per atom in nine of ten, but about one magnetic run in fifty ended in another state."}, "notes": ["A learned potential took the relaxation's first steps, and DFT finished it. No distortion of lower symmetry was looked for, except any that an order of spins or orbitals brings, so the crystal may be unstable against one.", "The values with spin–orbit coupling rest on a further run, with no atom moved. All the others leave it out. In our tests on ThN and ThTe, the coupling raised the formation energy by 0.01 eV per atom in our DFT code, but by 0.06 and 0.03 in VASP.", "The hull is built from a list of measured and predicted phases of these elements, in the same method. Most of those were relaxed by a learned potential and then loosely by DFT, which in a few left the potential's cell as it was.", "In our tests the cohesive energies of Th to Cm missed by up to 1 eV per atom.", "A label such as O1 counts that element's sites, in the structure's order.", "The formation energy is relative to bcc K, fcc Th, diamond Si and O₂ molecules.", "Our list of phases has no other structure of this formula, so none was compared.", "Thorium has no stable isotope, so this crystal is radioactive.", "The gap in r²SCAN is typically 20 to 30% too narrow, by our tests."], "values": {"formation_energy_eV_per_atom": -3.109, "energy_above_hull_meV_per_atom": 0, "cohesive_energy_eV_per_atom": 6.26, "band_gap_eV": 5.22, "gap_is_direct": false, "least_direct_gap_eV": 5.27, "density_g_per_cm3": 3.8, "volume_Å3_per_atom": 15.7, "magnetic_order": "none", "formation_energy_with_spin_orbit_eV_per_atom": -3.11, "band_gap_with_spin_orbit_eV": 5.16, "least_direct_gap_with_spin_orbit_eV": 5.16, "dimensions_of_bonding": 3, "is_polar": false, "nearest_neighbours_Å": {"Si–O": 1.61, "Th–O": 2.31, "K–O": 2.81}, "neighbours": {"K": "12 O (3 at 2.81 and 9 at 3.18 to 3.53 Å)", "Th": "6 O at 2.31 Å [ThO₆ octahedron]", "Si": "4 O (2 at 1.61 and 2 at 1.65 Å) [SiO₄ tetrahedron, angles 106 to 116°]", "O1": "2 Si at 1.65 Å (134° apart) and 4 K (2 at 3.46 and 2 at 3.53 Å)", "O2": "1 Si at 1.61 Å, 1 Th at 2.31 Å and 2 K at 2.81 and 3.18 Å"}, "shortest_distances_of_other_pairs_Å": {"Si–Si": 3.03, "K–Si": 3.64, "Th–Si": 3.68}, "lowest_mixture_of_other_formulas": [{"formula": "K2ThSi2O7", "space_group": "C2/c", "share_of_atoms": 0.6, "formation_energy_eV_per_atom": -3.121, "structure_is_from": "OQMD"}, {"formula": "K2ThSi6O15", "space_group": "C2/c", "share_of_atoms": 0.4, "formation_energy_eV_per_atom": -3.085, "structure_is_by_analogy": true}], "energy_above_that_mixture_meV_per_atom": -3}, "structure": {"cell": {"a": 7.164, "c": 10.596}, "sites": [["K", "4f", "1/3", "2/3", 0.0511], ["Th", "2b", 0, 0, 0], ["Si", "6h", 0.4007, 0.1189, 0.25], ["O", "6h", 0.4802, 0.3779, 0.25], ["O", "12i", 0.0103, 0.7375, 0.6216]], "relaxed_in": "r²SCAN", "before_relaxation": {"source": "a guess, made by putting other elements into another crystal's structure, and relaxing or resizing it with learned potentials", "space_group": "P6_3/m", "cell": {"a": 7.167, "c": 10.561}, "sites": [["K", "4f", "1/3", "2/3", 0.0453], ["Th", "2b", 0, 0, 0], ["Si", "6h", 0.4008, 0.119, 0.25], ["O", "6h", 0.4805, 0.378, 0.25], ["O", "12i", 0.0107, 0.7374, 0.6212]]}}, "notes_on_the_results": {"notes": ["Through its 6 O, Th shares corners with 6 Si. Through its 4 O, Si shares corners with 2 Th and 2 Si (Si–O–Si 134°). That count leaves out K.", "The relaxed crystal is itself among the listed phases, one built by analogy with a form of Rb₂ThSi₃O₉.", "No moments survive from a start with parallel spins.", "The band gap is indirect, from M to Γ. The least direct gap lies at Γ."]}, "run_times": {"relaxation_and_ground_state": ["The learned potential PET-MAD, first guess at the structure, which DFT may not use (30 atoms): 19 s on 4 vCPUs (AMD EPYC).", "Our DFT code, r²SCAN single point, 2 runs (30 atoms): 15 s (108 k-points) and 18 s (48 k-points, spin-polarised) on 16 vCPUs (Intel Xeon).", "Our DFT code, r²SCAN single point (30 atoms, 18 k-points): 31 s on 4 vCPUs (Intel Xeon).", "Our DFT code, r²SCAN relaxation (30 atoms, 48 k-points, 6 steps): 11 s on 16 vCPUs (AMD EPYC).", "Our DFT code, r²SCAN single point with band energies, 2 runs (30 atoms, 48 k-points): 10 s (bands at 25 k-points) and 10 s (bands at 10 k-points) on 16 vCPUs.", "Our DFT code, r²SCAN+SOC single point with band energies (30 atoms, 18 k-points, bands at 7 k-points): 17 s on 16 vCPUs (Intel Xeon).", "Together these used 25 vCPU-minutes."]}}